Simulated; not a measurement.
{"formula": "MgF2", "space_group": "P4_2/mnm", "property": "point defect", "of": {"defect": "Mg vacancy"}, "method": {"name": "r²SCAN supercell at one k-point, searched from several starting structures in PBEsol, corrected for its size, and set against HSE06's band edges", "program": "VASP 6.6.1, with our DFT code for the band edges and the permittivity, and pydefect 0.10.1 for the correction", "known_error": "This sort of defect wasn't checked systematically, but donors' levels deeper than 0.1 eV were 0.4 eV from measured ones on average, and anion vacancies' 0.6 eV; formation energies were 0.5 eV off for Schottky and Frenkel pairs, nearly all in halides, and a like calculation of neutral oxygen vacancies was 0.8 eV off."}, "notes": ["Charges from +2 to −2 were calculated, in a supercell of 78 atoms whose images lie 9.7 Å apart. There, at one mean-value k-point, away from Γ, VASP relaxed 32 defect structures with PBEsol, and then, with r²SCAN, the best at each charge that the defect held. A relaxation stops, often at its first step in the second functional, once it is predicted to gain under 4 meV more in the first or 8 meV in the second, and that gain is counted. One that runs out of steps may have up to 50 meV left. The size correction (after Kumagai and Oba) uses a static permittivity of 4.6 to 5.4 by axis.", "The remaining notes are on the crystal's structure and ground state.", "The gap of a halide in r²SCAN is typically 25 to 35% too narrow, by our tests."], "caution": "Some of these results are doubtful; see the notes after them.", "structure": {"cell": {"a": 4.622, "c": 3.046}, "sites": [["Mg", "2a", 0, 0, 0], ["F", "4f", 0.303, 0.303, 0]], "relaxed_in": "r²SCAN", "starting_structure": "a calculated one from the Materials Project"}, "values": {"stable_charges": null, "transition_levels": null, "formation_energy_with_fermi_level_at_valence_band_top_eV": null, "formation_energy_with_fermi_level_in_mid_gap_eV": null}, "ground_state": {"method": "r²SCAN", "program": "our DFT code", "energy_above_hull_meV_per_atom": 0, "magnetic_order": "none"}, "notes_on_the_results": {"notes": ["The band edges are HSE06's, by our DFT code, 9.5 eV apart. Aligned by the mean electrostatic potential, HSE06's valence-band top lies 1.12 eV below r²SCAN's, and its conduction-band bottom 0.31 eV above r²SCAN's, whose gap is 8.04 eV with the supercell's settings. Unless it is said below, a deep level stays put while those edges move, so its depth changes by that edge's shift.", "The defect's levels aren't settled, since at a charge of 0 a run didn't finish or didn't settle.", "The study goes on without counting those runs of the defect, so none of the numbers below is settled. As the Fermi level rises through the gap, the defect's charge goes from 0 to −1, then −2. (0/−1) isn't settled: at a charge of 0, a state that holds its hole may be missing. (−1/−2) lies 4.20 eV above the valence-band top and 5.27 eV below the conduction-band bottom: its hole traps itself on a single F (one with 2 Mg neighbours). That comes from the closed shell's own orbital, counted from the band edge, which avoids the self-interaction that spreads such a carrier. This level moves with that edge, so HSE06's shift is no part of its depth. It isn't known whether the defect can turn positive.", "At a charge of −2, its 6 nearest F (at first 1.99 Å away) move about 0.2 Å outwards. At a charge of −1 the defect has the trapped hole. 95% of its orbital is on one F. The F's 2 bonds to Mg, of 1.88 Å, lengthen by 0.36 Å. The angle between those two bonds closes from 106° to 94°.", "Formation energy, not settled: 0.32 eV with the Fermi level in mid-gap (5.34 eV or less at the valence-band top and −9.16 eV at the conduction-band bottom), under the conditions of growth that favour the defect most, with a chemical potential, counted from the element at 0 K, of −9.33 eV for Mg, in equilibrium with F₂ gas at 1000 K and 1 bar. Under the conditions that favour it least, it costs 9.33 eV more. Where the energy is below zero, the defect would form until it had moved the Fermi level.", "At a charge of −1 the defect can capture an electron from the conduction-band bottom, which frees 5.27 eV. Its luminescence isn't settled, since its levels aren't, so these numbers are only for information. The atoms then move, by 2.5 amu^½ Å in mass-weighted distance, and give 2.18 eV to phonons, so the emission peaks at 3.09 eV. Of that relaxation, 0.68 eV is the correction for the cell's size, mostly for the ions' polarisation beyond it. The motion and its forces are only those within the cell. By the forces that set off that motion, the phonons' mean energy is 49 meV, and so the Huang–Rhys factor is 45. That makes the band 0.77 eV wide at half its height in the cold, and 0.89 eV at 300 K. The two states' parabolas cross 1.1 eV up, which is the classical barrier to capture without light. Any error in HSE06's gap passes into these energies.", "At a charge of 0 at least one starting structure didn't settle, or rearranged the whole cell, and is left out. At a charge of 0 or above, the vacancy's holes can bond the anions around it in many ways. So further starting structures brought those anions together, or moved one towards the empty site. The most promising new structures, if any, were also relaxed in r²SCAN, and count where it finds them clearly lower. A still lower one isn't ruled out.", "These further numbers aren't settled. States at a charge of +1 and 0 aren't counted, since this method can't put a further, loosely held hole on the same footing as the trapped first one. If they are counted, then by r²SCAN's own states, at +2, +1, 0, −1 and −2, without the trapped one, (+1/0) lies 0.60 eV above the valence-band top, and (0/−1) lies 1.77 eV above the valence-band top.", "The remaining notes are on the crystal's structure and ground state.", "The crystal's relaxation began in space group Pnnm with 6 atoms in the primitive cell, and ended within 0.03 Å of the higher symmetry of space group P4_2/mnm."]}, "run_times": {"this_property": ["Our DFT code, r²SCAN single point (6 atoms, 128 k-points): 4 s on 4 vCPUs (AMD EPYC).", "Our DFT code, HSE06 single point with band energies (6 atoms, 108 k-points, bands at 2 k-points): 10 s on 16 vCPUs (AMD EPYC).", "Our DFT code, r²SCAN single point with band energies (6 atoms, 490 k-points, bands at 4 k-points): 8 s on 4 vCPUs (AMD EPYC).", "Our DFT code, r²SCAN DFPT Γ-point phonons, permittivity and Born charges with their ground state (6 atoms, 128 k-points, further k-points of its own for the field's response): 13 s on 4 vCPUs (AMD EPYC).", "pydefect, finite-size charge corrections, 37 runs: 2 to 3 s each on 4 vCPUs, summing to 80 s.", "Its runs, timed or not, include those on the perfect crystal, and any on an element, but not those behind its hull of competing phases."]}}